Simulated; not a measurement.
{"material": "amorphous Hf₇₄Y₂₆ oxynitride with 16% N", "family": "amorphous high-κ oxides", "design": {"base": "Hf", "second": "Y", "second_percent": 26, "third": null, "third_percent": 0, "fourth": null, "fourth_percent": 0, "nitrogen": 16}, "nominal_atomic_percent": {"Hf": 27.09, "N": 10.14, "O": 53.25, "Y": 9.52}, "method": "One cell of this glass, which learned potentials quenched from the melt and DFT then relaxed. One cell's values scatter about the glass's. Springs kept the hot anions from pairing. So fast a quench leaves more disorder than a real glass has, and the composition may really crystallise or unmix. VASP then calculated the cells in r²SCAN+rVV10 at one k-point, without spin. A cell counts as relaxed if no force is over 0.15 eV/Å. A learned potential proposes how the ions follow a strain or a field, and directions in which it slides are pinned. That can leave one cell's modulus a fifth too high. The moduli are Voigt's averages, an upper bound. Neighbours are counted within 1.32 times the cation's usual distance to its three nearest anions, and their means are over the cations. The mean bond length averages each kind of bond's median. The formation energy is from the elements' crystals and molecules, whose runs had their own cutoff and k-meshes, with no correction. The electrons' responses are plain r²SCAN's. The spectrum is of independent electrons on a finer mesh, with the empty bands raised by HSE06's shift. Tauc's line is fitted where α is 30,000 to 200,000 per cm, and no gap is given where it ends well below the cells' lowest transitions. The index is at 633 nm, from ε∞ in a finite field, with that spectrum's dispersion.", "check_against_measurements": {"summary": "Against measurements on dense films and bulk glasses of oxides and oxynitrides, this method's mean error, and its root-mean-square error in a change, were: density 1% low and 5% (45 cases); Young's modulus 18% low and 21% (29 cases); index 1% high and 3% (34 cases); dielectric constant κ 3% low and 37% (76 cases); Tauc gap 13% low and 23% (31 cases, and 1 with no value). Over amorphous materials of all sorts, they were 1% high and 2% for 50 bond lengths, and 1% high and 13% for 53 coordination numbers. No formation energy or thermal conductivity was compared.", "properties": {"density": {"bar": "met", "least_change_taken_as_resolved": "12%"}, "Young's modulus": {"bar": "missed, with an error in a change of 21% (23% among films), against a bar of 11% and 64% for predicting no change", "least_change_taken_as_resolved": "26%"}, "refractive index": {"bar": "missed, with an error in a change of 4.1% among films, against a bar of 3.5% and 19% for predicting no change", "least_change_taken_as_resolved": "7%"}, "dielectric constant κ": {"bar": "missed, with an error in a change of 37% (45% among films), against a bar of 15% and 90% for predicting no change", "least_change_taken_as_resolved": "57%"}, "Tauc gap": {"bar": "missed, with an error in a change of 23%, against a bar of 9% and 39% for predicting no change", "least_change_taken_as_resolved": "26%"}, "mean bond length": {"bar": "missed, with an error in a change of 2.7% among films, against a bar of 2% and 22% for predicting no change", "least_change_taken_as_resolved": "4%"}, "mean coordination number": {"bar": "missed, with an error in a change of 13% (15% among films), against a bar of 10% and 69% for predicting no change", "least_change_taken_as_resolved": "17%"}}}, "atoms_in_the_cell": {"Hf": 27, "N": 10, "O": 54, "Y": 10}, "density_g_per_cm3": 8.041, "youngs_modulus_gpa": 121.591, "mean_coordination": 5.892, "mean_bond_length_angstrom": 2.15, "formation_energy_ev_per_atom": -3.411, "static_dielectric_constant": 16.524, "refractive_index": 2.119, "tauc_gap_ev": 4.02, "bulk_modulus_gpa": 110.849, "shear_modulus_gpa": 46.156, "electronic_dielectric_constant": 4.316, "hse06_gap_between_levels_at_gamma_ev": 4.199, "failures": [], "structure_from_the_learned_potential": {"cubic_cell_side_angstrom": 11.189, "positions_angstrom": {"Hf": [[7.407, 10.871, 6.406], [4.607, 9.557, 0.912], [0.655, 5.767, 8.166], [9.939, 0.969, 0.958], [9.271, 10.777, 9.045], [5.174, 4.108, 2.677], [3.128, 3.638, 7.874], [2.274, 2.583, 4.557], [3.182, 1.352, 1.725], [6.667, 0.832, 0.782], [2.709, 5.842, 2.763], [8.642, 5.475, 8.231], [10.324, 4.955, 5.477], [1.561, 10.843, 6.623], [6.175, 6.517, 0.83], [8.672, 6.032, 2.773], [10.743, 8.388, 7.449], [6.165, 8.482, 8.99], [8.741, 9.056, 0.504], [0.597, 7.653, 4.486], [4.48, 0.539, 7.521], [2.692, 3.818, 11.173], [8.243, 3.939, 0.45], [6.452, 4.618, 5.995], [1.284, 9.363, 1.531], [7.518, 7.721, 5.903], [0.242, 6.359, 0.687]], "N": [[9.747, 5.336, 1.199], [1.539, 4.798, 1.399], [7.791, 7.602, 1.544], [4.237, 3.074, 1.207], [6.528, 9.374, 5.3], [7.061, 4.864, 2.024], [5.167, 8.0, 10.747], [11.076, 6.763, 6.192], [10.383, 4.409, 7.48], [4.476, 5.924, 1.911]], "O": [[5.893, 6.474, 5.419], [10.806, 6.184, 3.54], [10.269, 2.86, 0.4], [4.669, 0.354, 0.468], [7.242, 3.994, 7.727], [8.492, 7.663, 4.166], [5.781, 0.839, 6.005], [0.947, 0.9, 5.253], [8.342, 5.635, 6.07], [2.493, 7.069, 4.499], [2.947, 10.415, 2.149], [7.205, 7.087, 7.949], [8.82, 9.241, 7.011], [8.414, 0.782, 7.876], [3.428, 4.282, 3.939], [10.154, 1.58, 2.936], [9.023, 4.281, 9.782], [2.174, 1.853, 11.108], [5.869, 10.376, 8.217], [1.673, 7.396, 1.835], [6.879, 5.391, 10.541], [0.662, 3.838, 4.7], [3.808, 1.474, 3.692], [5.121, 9.071, 2.749], [10.634, 0.87, 9.908], [1.203, 6.123, 10.149], [8.583, 0.34, 4.94], [2.538, 9.31, 10.952], [0.319, 9.254, 3.262], [4.524, 2.222, 8.588], [10.059, 6.919, 8.701], [3.408, 10.492, 6.015], [8.504, 0.116, 10.952], [4.735, 4.664, 7.032], [9.141, 4.151, 3.928], [0.015, 10.274, 8.251], [1.585, 2.181, 2.668], [2.947, 2.214, 6.48], [4.445, 7.8, 8.062], [6.449, 0.538, 2.854], [8.205, 9.082, 9.707], [6.673, 9.968, 0.795], [0.439, 11.052, 0.928], [0.423, 9.4, 5.777], [6.262, 3.439, 4.422], [2.284, 5.321, 7.093], [9.139, 10.321, 2.107], [8.107, 2.128, 1.586], [10.714, 8.363, 0.499], [6.871, 2.487, 10.712], [1.454, 3.662, 9.105], [2.619, 0.128, 8.311], [3.803, 4.731, 9.729], [1.443, 7.82, 8.145]], "Y": [[1.479, 0.016, 10.094], [3.038, 7.486, 9.726], [4.725, 10.762, 4.246], [3.849, 6.676, 6.294], [10.58, 2.941, 9.288], [5.86, 3.788, 9.403], [11.036, 3.649, 2.527], [10.535, 11.018, 4.091], [7.292, 9.378, 3.109], [7.946, 2.105, 3.734]]}}, "structure_relaxed_by_dft": {"cubic_cell_side_angstrom": 11.15, "positions_angstrom": {"Hf": [[7.355, 10.848, 6.399], [4.591, 9.512, 0.907], [0.661, 5.732, 8.139], [9.892, 0.948, 0.949], [9.228, 10.72, 8.989], [5.141, 4.073, 2.66], [3.133, 3.644, 7.83], [2.276, 2.562, 4.539], [3.145, 1.344, 1.695], [6.631, 0.826, 0.748], [2.696, 5.824, 2.779], [8.607, 5.452, 8.213], [10.29, 4.931, 5.457], [1.557, 10.789, 6.613], [6.149, 6.489, 0.825], [8.634, 6.019, 2.787], [10.726, 8.346, 7.445], [6.147, 8.471, 8.946], [8.696, 9.013, 0.493], [0.583, 7.629, 4.457], [4.447, 0.575, 7.468], [2.648, 3.828, 11.105], [8.218, 3.915, 0.446], [6.449, 4.604, 5.961], [1.287, 9.331, 1.543], [7.514, 7.709, 5.892], [0.232, 6.337, 0.69]], "N": [[9.704, 5.323, 1.207], [1.521, 4.779, 1.411], [7.76, 7.579, 1.559], [4.201, 3.071, 1.159], [6.482, 9.34, 5.301], [7.027, 4.84, 2.008], [5.161, 7.955, 10.695], [11.055, 6.735, 6.184], [10.344, 4.383, 7.458], [4.454, 5.907, 1.91]], "O": [[5.899, 6.454, 5.372], [10.746, 6.14, 3.549], [10.217, 2.851, 0.4], [4.631, 0.342, 0.451], [7.226, 3.967, 7.695], [8.517, 7.68, 4.168], [5.758, 0.858, 5.959], [0.94, 0.922, 5.268], [8.321, 5.627, 6.045], [2.481, 7.069, 4.499], [2.953, 10.379, 2.187], [7.175, 7.05, 7.925], [8.78, 9.234, 7.031], [8.422, 0.815, 7.83], [3.416, 4.279, 3.949], [10.097, 1.581, 2.927], [9.002, 4.249, 9.746], [2.138, 1.856, 11.052], [5.862, 10.38, 8.177], [1.61, 7.365, 1.908], [6.885, 5.379, 10.49], [0.675, 3.823, 4.694], [3.82, 1.506, 3.643], [5.113, 9.01, 2.739], [10.594, 0.826, 9.903], [1.215, 6.05, 10.132], [8.53, 0.297, 4.898], [2.556, 9.236, 10.954], [0.297, 9.246, 3.256], [4.494, 2.229, 8.583], [10.027, 6.881, 8.69], [3.397, 10.458, 5.985], [8.45, 0.113, 10.881], [4.741, 4.653, 7.006], [9.091, 4.117, 3.921], [0.032, 10.255, 8.216], [1.561, 2.159, 2.672], [2.987, 2.187, 6.453], [4.436, 7.79, 8.019], [6.411, 0.52, 2.825], [8.152, 9.037, 9.665], [6.646, 9.92, 0.775], [0.472, 11.044, 0.966], [0.424, 9.352, 5.759], [6.233, 3.428, 4.396], [2.296, 5.334, 7.061], [9.107, 10.308, 2.067], [8.064, 2.108, 1.568], [10.692, 8.362, 0.477], [6.848, 2.47, 10.651], [1.455, 3.637, 9.046], [2.614, 0.127, 8.289], [3.782, 4.779, 9.673], [1.431, 7.806, 8.168]], "Y": [[1.475, 11.131, 10.06], [3.073, 7.382, 9.695], [4.686, 10.719, 4.203], [3.866, 6.672, 6.239], [10.531, 2.89, 9.239], [5.836, 3.79, 9.363], [10.987, 3.626, 2.532], [10.505, 11.002, 4.089], [7.281, 9.376, 3.11], [7.9, 2.077, 3.713]]}}, "run_times": ["melt and quench on the learned potential PET-MAD-S 1.6 (with VASP's single points, to correct its pressure), 6 runs (101 to 104 atoms): 10,019 to 14,697 s each on 4 vCPUs (AMD EPYC).", "r²SCAN+rVV10 relaxation in VASP, 6 runs (101 to 104 atoms): 367 to 913 s each on 16 vCPUs (AMD EPYC, Intel Xeon).", "r²SCAN response to a field in VASP, 4 runs (101 atoms): 1,284 to 2,374 s each on 16 vCPUs (AMD EPYC, Intel Xeon).", "r²SCAN+rVV10 force constants in VASP, 4 runs (101 atoms): 568 to 728 s each on 16 vCPUs (AMD EPYC, Intel Xeon).", "r²SCAN+rVV10 elastic constants in VASP, 6 runs (101 to 104 atoms): 815 to 2,073 s each on 16 vCPUs (AMD EPYC, Intel Xeon).", "HSE06 levels in VASP, 4 runs (101 atoms): 233 to 517 s each on 16 vCPUs (AMD EPYC, Intel Xeon).", "r²SCAN optical spectrum in VASP, 4 runs (101 atoms): 626 to 1,286 s each on 16 vCPUs (AMD EPYC, Intel Xeon)."]}